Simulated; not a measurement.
{"formula": "Mg30TiVO32", "space_group": "P4/mmm", "property": "orbital make-up of the electronic states", "method": {"name": "r²SCAN+U (U = 1.4 eV on Ti and 1 eV on V), with Löwdin's projections of the states", "program": "our DFT code", "known_error": "In our tests on eleven compounds of Cr to Ni, VASP's U, which acts on other orbitals than our DFT code's, gave the d states 1 to 9 points more of the valence edge, in one made the lowest empty state another band's, and moved the d states' centre up by up to 0.4 eV and the anion's p down by up to 0.6 in the five where those were compared, while another choice of orbitals often changes a share by 10 to 60% of itself."}, "notes": ["Our DFT code projects the states on free atoms' orbitals, made orthogonal by Löwdin's method, and our own script averages over energy, so counts and shares are approximate.", "A shell's centre is the mean energy of the middle 80% of its filled states, over all its element's atoms, and its marks are the means around their 10% and 90% points. Its count includes its share of the bonds, so a formally empty shell has one too.", "What a shell has below the lowest energy that is counted, as in the 2s bands of N, O and F, is left out, so its count can be short.", "Energies are from the valence-band top, and states are counted down to −12 eV. A shell may have gaps between its marks, so its centre is a mean and needn't be a level. Weight in a distant band can pull a mark far out, and the centre too.", "The U lowers the filled states of the shell that it acts on and raises the empty ones, so these figures depend on its size.", "The shares of the highest filled and the lowest empty state are means over any states that are degenerate with them. Those within 0.3 eV can differ, since a flatter band nearby can outweigh that state.", "The remaining notes are on the crystal's structure and ground state.", "In our tests on oxides, the gap in r²SCAN with a U missed measured ones by 0.5 eV on average, and was about as often too wide as too narrow.", "r²SCAN+U can choose the wrong magnetic order, or give one to a crystal that really has none."], "caution": "Some of these results are doubtful; see the notes after them.", "structure": {"cell": {"a": 8.44, "c": 8.436}, "sites": [["Mg", "1a", 0, 0, 0], ["Mg", "1b", 0, 0, 0.5], ["Mg", "2e", 0, 0.5, 0.5], ["Mg", "2f", 0, 0.5, 0], ["Mg", "4j", 0.2493, 0.2493, 0], ["Mg", "4k", 0.2494, 0.2494, 0.5], ["Mg", "8s", 0.2498, 0, 0.2499], ["Mg", "8t", 0.2479, 0.5, 0.2506], ["Ti", "1c", 0.5, 0.5, 0], ["V", "1d", 0.5, 0.5, 0.5], ["O", "2g", 0, 0, 0.2503], ["O", "2h", 0.5, 0.5, 0.2506], ["O", "4i", 0, 0.5, 0.2508], ["O", "4l", 0.2488, 0, 0], ["O", "4m", 0.2494, 0, 0.5], ["O", "4n", 0.2417, 0.5, 0], ["O", "4o", 0.2452, 0.5, 0.5], ["O", "8r", 0.2504, 0.2504, 0.2502]], "relaxed_in": "r²SCAN+U (U = 1.4 eV on Ti and 1 eV on V)", "starting_structure": "a calculated one from the Alexandria database"}, "values": {"filled_shells": {"Ti 3d": {"electrons_per_atom": 2.7, "centre_eV": -1.9, "lower_mark_eV": -7.3, "upper_mark_eV": 0.0}, "V 3d": {"electrons_per_atom": 3.6, "centre_eV": -2.11, "lower_mark_eV": -6.9, "upper_mark_eV": -1.0}, "O 2p": {"electrons_per_atom": 5.5, "centre_eV": -5.92, "lower_mark_eV": -7.8, "upper_mark_eV": -4.7}}, "shares_within_0.3_eV_of_the_valence_band_top_percent": {"Ti 3d": 85, "O 2p": 11, "V 3d": 1, "the rest": 2}, "shares_within_0.3_eV_of_the_conduction_band_bottom_percent": {"Ti 3d": 6, "O 2p": 3, "V 3d": 1, "the rest": 90}, "shares_of_the_highest_filled_state_percent": {"Ti 3d": 86, "O 2p": 12, "the rest": 2}, "shares_of_the_lowest_empty_state_percent": {"the rest": 100}, "other_spins_edge_below_the_valence_band_top_eV": 1.0, "other_spins_edge_above_the_conduction_band_bottom_eV": 0.01, "top_and_bottom_have_opposite_spins": true}, "ground_state": {"method": "r²SCAN+U", "program": "our DFT code", "energy_above_hull_meV_per_atom": 25, "magnetic_order": "ferrimagnetic", "kind_of_order_is_decided_in_this_method": false}, "notes_on_the_results": {"notes": ["The rest of the states lies in shells that aren't named, such as most elements' outer s, or in no orbital, as between the atoms. At the conduction-band bottom it is so large that the named shells are a poor description. Most metals' empty p shells aren't projected on, so their neighbours' counts and shares take in part of that weight.", "The remaining notes are on the crystal's structure and ground state.", "The lowest calculated mixture of competing phases rests on the fitted energy of V, with which that metal's compounds are usually off by 0.1 eV for each of its atoms, and seldom by over 0.3. Alloys and other metal-rich compounds of V are left out in r²SCAN+U, and one of them might lower the mixture.", "The magnetic order is undecided, since the lowest states are too close to rank with confidence.", "The electrons with a U may settle in several states, and this is the lowest that a search found in this cell."]}, "run_times": {"this_property": ["Our DFT code, r²SCAN+U single point with density of states (64 atoms, 3×3×3 k-mesh, 7×7×7 k-mesh for the density of states, spin-polarised): 8.7 min on 16 vCPUs (Intel Xeon)."]}}